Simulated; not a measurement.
{"formula": "AgSc5Se8", "space_group": "F-43m", "property": "lattice thermal conductivity", "of": {"temperature_K": 300}, "method": {"name": "the phonons' Boltzmann equation with three-phonon, four-phonon and isotope scattering, and wave-like tunnelling between branches, on forces from r²SCAN+rVV10", "program": "The DFT code, phono3py 4.13 and FourPhonon 1.3, with our own scripts for the force constants", "known_error": "In our test of r²SCAN near 300 K on 44 crystals that are bonded in three dimensions, it lay typically 13% above single crystals' measured values and 50% above polycrystals', and one in ten was off by a factor of 2."}, "notes": ["The crystal is taken as perfectly ordered, and any mixing of its elements on one kind of site, as in a solid solution, would usually lower the conductivity, and greatly if their masses differ widely.", "The conductivity is a mean over directions, for the perfect lattice as it is at 0 K, whether or not that survives to this temperature.", "The force constants were fitted to the forces in 56 randomly displaced supercells, with Born charges found by perturbation theory with r²SCAN.", "The strongest bonds set the cubic forces' share, which says little of a loosely held atom.", "The carriers' medians are weighted by the heat that each mode carries, and that of the free path needn't be the product of the other two. These medians follow whichever modes still carry the heat, so more scattering can raise them.", "Branches are counted from the lowest at each wavevector.", "The phonons' mesh has 729 wavevectors, and a listed mode's share of the heat is that of all its equivalent wavevectors together. The modes nearest Γ also stand for the longer waves that the mesh misses, so their shares, and those of the lowest frequencies, depend on the mesh.", "Tunnelling between branches is in the conductivity, and is left out of the shares of the heat and of the medians.", "An element's sites are numbered in the order in which the structure lists them.", "Wavevectors q are in the reciprocal axes of the conventional cell.", "The remaining notes are on the crystal's structure and ground state.", "r²SCAN+rVV10 puts Cu's and Ag's filled d levels too high, so such a compound's gap is typically 0.6 to 1.1 eV too narrow, and can close."], "values": {"conductivity_W_per_m_K": 2.4, "isotopically_pure_conductivity_W_per_m_K": 2.4, "conductivity_in_100_nm_grains_W_per_m_K": 1.4, "frequency_below_which_heat_is_carried_in_100_nm_grains_cm-1": {"50%": 40, "90%": 134}, "percent_of_heat_by_the_lowest_three_branches_in_100_nm_grains": 64, "lattice_thermal_diffusivity_mm2_per_s": 1.5, "isochoric_heat_capacity_MJ_per_m3_K": 1.56, "heat_carriers": {"median_free_path_nm": 52, "median_speed_km_per_s": 1.9, "median_lifetime_ps": 22, "percent_of_heat_capacity_that_carries_half_the_heat": 0.49}, "frequency_below_which_heat_is_carried_cm-1": {"50%": 28, "90%": 105}, "percent_of_heat_by_frequency_cm-1": {"0 to 20": 21, "20 to 40": 43, "40 to 60": 14, "60 to 80": 5, "80 to 100": 4, "100 to 120": 5, "120 to 140": 2, "140 to 160": 0, "160 to 180": 0, "over 180": 5}, "percent_of_heat_by_branch": {"1": 23, "2": 31, "3": 24, "4": 1, "5": 2, "6": 1, "7 to 42": 18}, "modes_that_carry_the_most_heat": [{"branch": 3, "at": "q = (1/9, 1/9, 1/9)", "equivalent_wavevectors": 8, "frequency_cm-1": 26, "speed_km_per_s": 4.5, "lifetime_ps": 47, "percent_of_heat": 10.2}, {"branch": 1, "at": "q = (2/9, 0, 0)", "equivalent_wavevectors": 6, "frequency_cm-1": 14, "speed_km_per_s": 2.1, "lifetime_ps": 160, "percent_of_heat": 5.2}, {"branch": 2, "at": "q = (2/9, 0, 0)", "equivalent_wavevectors": 6, "frequency_cm-1": 14, "speed_km_per_s": 2.1, "lifetime_ps": 160, "percent_of_heat": 5.2}, {"branch": 2, "at": "q = (2/9, 2/9, 0)", "equivalent_wavevectors": 12, "frequency_cm-1": 21, "speed_km_per_s": 2.2, "lifetime_ps": 77, "percent_of_heat": 4.6}, {"branch": 3, "at": "q = (1/3, 1/9, 1/9)", "equivalent_wavevectors": 24, "frequency_cm-1": 46, "speed_km_per_s": 3.6, "lifetime_ps": 14, "percent_of_heat": 4.2}, {"branch": 1, "at": "q = (1/9, 1/9, 1/9)", "equivalent_wavevectors": 8, "frequency_cm-1": 10, "speed_km_per_s": 1.8, "lifetime_ps": 130, "percent_of_heat": 4.2}, {"branch": 2, "at": "q = (1/9, 1/9, 1/9)", "equivalent_wavevectors": 8, "frequency_cm-1": 10, "speed_km_per_s": 1.8, "lifetime_ps": 130, "percent_of_heat": 4.2}, {"branch": 1, "at": "q = (1/3, 1/9, 1/9)", "equivalent_wavevectors": 24, "frequency_cm-1": 21, "speed_km_per_s": 2.1, "lifetime_ps": 39, "percent_of_heat": 3.8}], "heat_capacity_weighted_anharmonic_linewidth_percent_of_frequency": 1.9, "cubic_forces_at_classical_thermal_displacements_percent_of_harmonic": 21, "four_phonon_percent_of_heat_carrying_phonons_scattering": 9, "tunnelling_percent_of_conductivity": 7}, "structure": {"cell": {"a": 11.191}, "sites": [["Ag", "4a", 0, 0, 0], ["Sc", "4c", 0.25, 0.25, 0.25], ["Sc", "16e", 0.63, 0.63, 0.63], ["Se", "16e", 0.3827, 0.3827, 0.3827], ["Se", "16e", 0.8666, 0.8666, 0.8666]], "relaxed_in": "r²SCAN+rVV10", "starting_structure": "a calculated one from the Alexandria database"}, "ground_state": {"method": "r²SCAN+rVV10", "program": "dft", "energy_above_hull_meV_per_atom": 58, "magnetic_order": "none"}, "notes_on_the_results": {"notes": ["The conductivity would be 10% higher without four-phonon scattering, and unchanged in the relaxation-time approximation.", "Our own correction for the longest sound waves, which phono3py's mesh samples poorly, gives 15% of the conductivity.", "The grains' walls are taken to scatter every phonon. The conductivity in grains includes 0.17 W/(m K) of tunnelling, which was calculated again with the walls' scattering added to the modes' widths.", "Tunnelling isn't calculated again for the mean values without four-phonon scattering and with one isotope of each element, but is held at 0.18 W/(m K).", "By the fitted force constants, the lowest optical mode at Γ is 63 cm⁻¹, with 71% of its kinetic energy on Se (44% on Se2 and 27% on Se1) and 29% on Sc (29% on Sc2); and the lowest mode of the waves that double the cell, at L, is 33 cm⁻¹, moving the atoms mostly across the wavevector, with 62% of its kinetic energy on Se (35% on Se2 and 27% on Se1), 21% on Sc (20% on Sc2) and 17% on Ag. Under 40 cm⁻¹ the fit can be off by tens of cm⁻¹, and can hide a weak instability. A mode can be low because its atoms are heavy, so these shares needn't show which atom is held most loosely.", "A separate calculation of its harmonic spectrum, by frozen waves, found no imaginary mode at its own wavevectors."]}, "run_times": {"this_property": ["Drawing of randomly displaced supercells: 1 s on 4 vCPUs (Intel Xeon).", "r²SCAN+rVV10 single point, 60 runs: from 9 s (42 atoms, 4 k-points) to 53 s (70 atoms, 12 k-points) on 16 vCPUs (AMD EPYC), summing to 21 min.", "r²SCAN DFPT permittivity and Born charges with their ground state (14 atoms, 4×4×4 k-mesh, further k-points of its own for the field's response): 14 s on 16 vCPUs (AMD EPYC).", "phono3py and FourPhonon, phonon Boltzmann transport with three-phonon scattering and randomly sampled four-phonon processes, after a fit of force constants to given forces (14 atoms, 729 three-phonon q-points): 1.8 min on 16 vCPUs (AMD EPYC).", "Together these used 6.1 vCPU-hours."]}}